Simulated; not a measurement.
{"fragment": "H2", "formula": "H2", "covered_by": "acac*, 4 in the cell, or 2.2 a nm²", "abbreviations": {"acac": "acetylacetonate, C5H7O2"}, "face": "Ir(211)", "about": "Part of a network of reactions for the thermal atomic layer deposition of Ir on itself. The slab was cut from the crystal at rev-vdW-DF2's lattice (a = 3.859 Å), and is 8.5 Å thick, with its lowest 50% of atoms held. It has (111) terraces three atoms wide, between (100) steps. In rev-vdW-DF2's tests of this slab with Cl, CO and an adatom, a finer k-mesh than the energies' moved an energy of adsorption by up to 0.008 eV (0.4%), a wider cell (where the site was the same) by 0.009 eV (0.5%), and more held layers by 0.02 eV (1.2%), where the percentages are of those energies' mean size.", "method": "Plane-wave PAW DFT in our DFT code. rev-vdW-DF2 made the structures and vibrations, from starts that learned potentials proposed, and r²SCAN+rVV10, optB88-vdW and RPBE are single points on those structures. optB88-vdW is close kin to rev-vdW-DF2, so their agreement shows little. RPBE has no dispersion, so it binds large fragments too weakly, to the slab and to each other. A star marks what is adsorbed. Energies are electronic, with no zero-point energy unless they say so. PET-MAD ran with D3 dispersion. The slab is Ir120, with its lowest 60 atoms held, in a cell of 1.82 nm² by 27.5 Å, with a dipole correction. Its k-mesh is 2×2 shifted for structures and 2×2 shifted for energies, which are extrapolated from a Gaussian smearing of 0.2 eV. Each energy had a search for lower electronic states. rev-vdW-DF2's also tested for a magnet, and the other methods have spin only where it found one. In a bond or a structure the slab's atoms are marked (s) and the layer's (l), and z is from the slab's highest atom under the layer alone. Atoms count as bonded within 1.22 times the sum of their covalent radii plus 0.1 Å, and hollows of different stacking aren't told apart. Wavenumbers are with the slab held still, so by the reduced mass the stretch of a bond to one of its atoms is too low, by up to about half where that atom is much the lighter. The layer is held still too, so the stretch of a heavy atom's bond to one of its light atoms can be several times too low. The layer's copies are spectators, and whatever the equation names is added to them. Every structure has that same count, which stay whole on the slab but are arranged anew, and its energy is taken against the layer alone, as its own search arranged it, which needn't be the lowest way. What is added can squeeze the spectators into the rest of a small cell, which can cost more than on a wide face at this coverage. Only a metal atom that is added, bare or in a complex, may bond to spectators, and not if one of its ligands is their like. Any other bond to one counts as another species, and so as another step. Whether such a layer would form, or last at a process's temperature, isn't tested here.", "the_layer_alone_in_rev-vdW-DF2": {"copies_by_their_bonds": {"C to 1 Ir (×2); O to 1 Ir (×2)": 3, "C to 1 Ir (×3); O to 1 Ir (×2)": 1}}, "known_errors": ["Against 9 binding energies of H, O and small molecules on Ru, Rh and Ir, derived from measurements, the mean absolute error was 0.33 eV (29% of the mean size) in rev-vdW-DF2, 0.49 (43%) in r²SCAN+rVV10, 0.33 (29%) in optB88-vdW and 0.29 (25%) in RPBE. In rev-vdW-DF2, all of them were too strong. RPBE's error is mostly that of NH₃ and two alkanes, which it binds too weakly or not at all. In rev-vdW-DF2, 7 differences between them of over 0.2 eV (0.61 on average) were 25% off, and 100% had the right sign. So rev-vdW-DF2 missed our pass mark (0.2 eV and 25%, with differences under 50% off and 85% right in sign). Trends between faces are barely tested. No measured case had a halogen, a precursor or a large ligand, or was on Mo or a compound.", "That check is of clean faces. Among spectators only two values were checked, water's binding among O on Ru and CO's barrier to burning among O on Rh (with 0.44 of a layer, against the measured 0.5), and the mean absolute error was 0.18 eV (20% of the mean size) in rev-vdW-DF2, 0.33 (37%) in r²SCAN+rVV10, 0.18 (21%) in optB88-vdW and 0.27 (30%) in RPBE. These are too few for a pass.", "A lower arrangement may exist. A fragment that is no step's reactant has seldom had such a start.", "Of 161 random states and tops on covered faces, a search twice as long from another seed found one lower by over 0.1 eV for 29 (18%), by 1.12 eV at most, and only a higher one for 25. It found one for 1 of the 2 that had none.", "In 14 random cases with no spin in the narrower cells, VASP's r²SCAN+rVV10 gave the saddles' heights over their two ends within 0.008 eV of this program's on average (1.0% of their mean size), and 0.04 eV at worst."], "search": "The learned potential PET-MAD relaxed 56 starts, and then 64 changes to the lowest. The starts brought the free molecule down onto the layer or into a hole in it, or took its poses from the clean face, so a lower form may lie behind a barrier. Some were set aside, as it broke up (10 starts); a spectator broke up (1 start). Another learned potential relaxed the lowest again. DFT relaxed 4 of the proposed structures.", "reaction": "H2(g) → H2*", "its_energy_eV": {"covered": {"rev-vdW-DF2": -0.1, "r²SCAN+rVV10": -0.1, "optB88-vdW": -0.13, "RPBE": 0.01, "range": "0.14 eV, of values near zero (0.03 eV without RPBE)", "signs": "too near zero to tell"}}, "in_rev-vdW-DF2": {"bonded": "it lies clear of the slab", "bonds_to_the_slab_Å": "none, and the nearest contact is 3.88 Å", "own_bonds_Å": {"H1–H2": 0.75}, "bader_charge_e": -0.0, "bader_charges_e": {"H1": -0.04, "H2": 0.04}, "work_function_eV": {"the_layer_alone": 3.94, "with_it": 3.96}, "wavenumbers_cm-1": "102 129 174 218 228 4253", "to_the_nearest_spectators_Å": ["H2–O(l) 2.77", "H1–H(l) 2.86", "H2–O(l) 2.90"], "structure_Å": "H1 0.00 0.00 3.84; H2 0.54 0.11 3.33; O(l) 1.89 2.05 1.90; H(l) -2.18 -0.39 2.02; O(l) 2.34 -1.69 1.93"}, "notes": ["So that value says nothing of the layer's effect, and isn't given."], "doubts": ["Some of these results are doubtful; see the notes after them."], "notes_on_the_results": {"doubts": ["On PET-MAD 11 of 56 starts of H2* broke up, so it may split where it reaches the slab, as most of those starts put it in a ready hole in the layer. Its state is only the lowest that stayed whole."]}, "run_times": ["a search for a fragment's layers with the learned potential PET-MAD (260 atoms): 10,130 s on 16 vCPUs (AMD EPYC).", "anneals by molecular dynamics, and relaxations with a learned potential, and not DFT (176 atoms): 129 s on one shared H100.", "relaxations with a learned potential, and not DFT, 2 runs (176 to 178 atoms): 2 to 4 s each on one shared H100.", "rev-vdW-DF2 relaxation of a slab in our DFT code, 8 runs (176 to 178 atoms): 978 to 2,077 s each on 16 vCPUs (AMD EPYC, Intel Xeon).", "rev-vdW-DF2 single point on a slab in our DFT code, with a search for lower electronic states, 4 runs (176 to 178 atoms): 102 to 1,017 s each on 16 vCPUs (AMD EPYC).", "a search for a fragment's poses with the learned potential PET-MAD (122 atoms): 395 s on 16 vCPUs (AMD EPYC).", "a search for a fragment's poses among spectators with the learned potential PET-MAD (178 atoms): 1,383 s on 16 vCPUs (Intel Xeon).", "r²SCAN+rVV10 single point on a slab in our DFT code, with a search for lower electronic states, 2 runs (176 to 178 atoms): 324 to 675 s each on 16 vCPUs (AMD EPYC, Intel Xeon).", "optB88-vdW single point on a slab in our DFT code, with a search for lower electronic states, 2 runs (176 to 178 atoms): 159 to 325 s each on 16 vCPUs (Intel Xeon).", "RPBE single point on a slab in our DFT code, with a search for lower electronic states, 2 runs (176 to 178 atoms): 92 to 149 s each on 16 vCPUs (AMD EPYC, Intel Xeon).", "rev-vdW-DF2 force constants of an adsorbate by finite differences in our DFT code (178 atoms): 1,531 s on 16 vCPUs (Intel Xeon)."]}